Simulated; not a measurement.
{"formula": "Sr5MgAg2", "space_group": "I4/mcm", "property": "orbital make-up of the electronic states", "method": {"name": "r²SCAN, with Löwdin's projections of the states", "program": "our DFT code", "known_error": "In our tests on 61 crystals, our DFT code and VASP agreed within 0.05 eV on a centre and 1 point on a share nine times in ten, but another choice of orbitals often changes a share by 10 to 60% of itself, and typically moves a centre by 0.1 eV, or by 0.3 for an early metal's d and 0.7 for a metal's p."}, "notes": ["Our DFT code projects the states on free atoms' orbitals, made orthogonal by Löwdin's method, and our own script averages over energy, so counts and shares are approximate.", "A shell's centre is the mean energy of the middle 80% of its filled states, over all its element's atoms, and its marks are the means around their 10% and 90% points. Its count includes its share of the bonds, so a formally empty shell has one too.", "Energies are from the Fermi level, and states are counted down to −12 eV. A shell may have gaps between its marks, so its centre is a mean and needn't be a level. Weight in a distant band can pull a mark far out, and the centre too.", "Densities of states are of both spins, and are converged to about 5%, except beside narrow peaks and in dips. Those at the Fermi level are averaged over about 0.1 eV, so beside a steep edge they take in its tail.", "The rest of the states lies in shells that aren't named, such as most elements' outer s, or in no orbital, as between the atoms. Most metals' empty p shells aren't projected on, so their neighbours' counts and shares take in part of that weight.", "The empty d shell of Sr is projected on for the shares, and not for the counts.", "The d shell of Sr is wide enough to take in part of the neighbours' states, so its weight at the Fermi level can be too high."], "structure": {"cell": {"a": 8.728, "c": 16.123}, "sites": [["Sr", "4c", 0, 0, 0], ["Sr", "16l", 0.1668, 0.6668, 0.1387], ["Mg", "4a", 0, 0, 0.25], ["Ag", "8h", 0.3798, 0.8798, 0]], "relaxed_in": "r²SCAN", "starting_structure": "a calculated one from the Alexandria database"}, "values": {"filled_shells": {"Ag 4d": {"electrons_per_atom": 9.9, "centre_eV": -5.0, "lower_mark_eV": -5.3, "upper_mark_eV": -4.7}}, "states_at_the_fermi_level_per_eV_per_atom": 0.7, "mean_states_per_eV_per_atom_in_ranges_from_the_fermi_level": {"−1.5 to 0 eV": 0.54, "−0.3 to 0 eV": 0.66, "0 to 0.3 eV": 0.79, "0 to 1.5 eV": 1.04}, "shares_at_the_fermi_level_percent": {"Sr 4d": 67, "Ag 4d": 1, "the rest": 32}, "states_at_the_fermi_level_per_eV_per_atom_of_its_element": {"Sr 4d": 0.76, "Ag 4d": 0.022}}, "ground_state": {"method": "r²SCAN", "program": "our DFT code", "energy_above_hull_meV_per_atom": 0, "magnetic_order": "none"}, "notes_on_the_results": {"notes": ["Within 1.5 eV of the Fermi level the density of states, per eV and atom and averaged over about 0.1 eV, is highest (1.62) at +0.90 eV. It stays above half of that from +0.18 to +1.08 eV. Within 1.5 eV of the Fermi level it is lowest (0.31) at −1.40 eV."]}, "run_times": {"this_property": ["Our DFT code, r²SCAN single point with density of states, 2 runs (16 atoms, 5×5×5 k-mesh, 9×9×9 k-mesh for the density of states): 45 to 47 s each on 16 vCPUs (AMD EPYC).", "Of these, the runs added for the analysis of the shells (methods run: r²SCAN) used 12 vCPU-minutes.", "Of these, the runs added for the analysis of the Fermi level (methods run: r²SCAN) used 13 vCPU-minutes.", "A calculation may also rest on runs that weren't added for it."]}}